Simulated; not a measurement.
{"formula": "NaInAl2Br8", "space_group": "P-3m1", "property": "spin–orbit splittings at the band edges", "method": {"name": "r²SCAN with spin–orbit coupling", "program": "dft", "known_error": "In our tests on 11 semiconductors with no atom heavier than tellurium, r²SCAN's split-off energies were typically 5% under the measured ones (in Carrier and Wei, arXiv:cond-mat/0403409), while its gaps are usually too narrow, and its spin splittings have had only one test against measurement (Sakano et al., arXiv:1205.3005)."}, "notes": ["The bands, and so the gap, were made self-consistent with spin–orbit coupling, with no atom moved.", "The crystal has an inversion, which with time reversal keeps every level twofold, so no band's spins are split.", "The remaining notes are on the crystal's structure and ground state.", "The gap of a halide in r²SCAN+rVV10 is typically 25 to 35% too narrow, by our tests."], "structure": {"cell": {"a": 7.475, "c": 9.15}, "sites": [["Na", "1a", 0, 0, 0], ["In", "1b", 0, 0, 0.5], ["Al", "2d", "1/3", "2/3", 0.3079], ["Br", "2d", "1/3", "2/3", 0.5564], ["Br", "6i", 0.1663, 0.8337, 0.2176]], "relaxed_in": "r²SCAN+rVV10", "starting_structure": "a calculated one from the Alexandria database"}, "values": {"r²SCAN_gap_without_the_coupling_eV": 3.89, "r²SCAN_gap_with_the_coupling_eV": 3.86, "valence_top_at": "H", "conduction_bottom_at": "A", "valence_spin_splitting_meV": 0, "valence_spin_splitting_coefficient_α_eV_Å": 0, "conduction_spin_splitting_meV": 0, "conduction_spin_splitting_coefficient_α_eV_Å": 0}, "ground_state": {"method": "r²SCAN+rVV10", "program": "dft", "energy_above_hull_meV_per_atom": 63, "magnetic_order": "none"}, "notes_on_the_results": {"notes": ["Without the coupling, neither edge is a threefold level that lies clear of the other bands, so no split-off energy is given."]}, "run_times": {"this_property": ["r²SCAN single point, 2 runs (12 atoms): 9 s (18 k-points) and 18 s (100 k-points) on 4 vCPUs (Intel Xeon).", "r²SCAN single point with band energies, 2 runs (12 atoms, 18 k-points): 14 s (bands at 12 k-points) and 20 s (bands at 25 k-points) on 4 vCPUs (Intel Xeon).", "r²SCAN+SOC single point with band energies (12 atoms, 18 k-points, with a search for the band edges over many further k-points): 5 s on 16 vCPUs (AMD EPYC).", "Together these used 5.4 vCPU-minutes."]}}